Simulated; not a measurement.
{"material": "amorphous SiO₂/largely crystalline HfO₂ with an oxide layer of 75% Ta and 25% Sr", "family": "dipole layers between amorphous silica and largely crystalline hafnia", "design": {"dopant": "Ta", "codopant": "Sr", "share": 25}, "added_cations_1e14_per_cm2": {"Sr": 1.81, "Ta": 5.44}, "method": "Learned potentials made this structure. NEP89 quenched the two films, and PET-MAD relaxed them, and then, with every mass set to 25 u, melted the middle of the stack at 5000 K, held it at 3200 K for 4.5 ps, cooled it to 1400 K in 9 ps and then to 100 K, and relaxed it. r²SCAN at 500 eV (PAW, Γ point, dipole correction) then relaxed it for up to 12 steps, towards 0.12 eV/Å. Atoms tagged 0 stayed where the potentials put them, and those tagged 2 moved as one body. The undoped stacks' and crystalline oxides' values were calculated beforehand in the DFT code, with the same PAW files. A threshold shift is the vacuum step of a blank, which is the same stack with a layer of HfO₂, less this stack's.", "check_against_measurements": "This method missed its check: for six elements, differences between mean shifts were 0.32 V off, where 0.25 was allowed and predicting no change gives 0.44. That supports a large change's direction, and not its size. The other quantities are unchecked. Measured with Sr alone, in other stacks: the most negative of five caps of unknown dose (Kirsch et al., Applied Physics Letters, 2008), whose shifts were 0.25 to 0.6 V in size (Sivasubramani et al., VLSI Symposium 2007).", "limits": "There is no silicon channel, gate metal or fixed charge, and the layer was put at the interface by hand. The potentials have no explicit long-range electrostatics. PET-MAD's energies favour large dipoles more than r²SCAN's do, so it probably exaggerates differences between layers. The slab's free faces can set its gap. The melt's height is fixed by an assumed volume for each oxide, which the added thickness mostly repeats.", "note": "This is one small glass. Its step scatters from glass to glass by 0.6 to 1.2 V, depending on the layer, so only the mean of many is a prediction. A state's shares are as the DFT code divides it among the atoms, and another division would give other shares.", "zero_of_the_shifts": "The blank only adds HfO₂ to HfO₂, which should shift nothing, yet its vacuum step lies 0.26 ± 0.05 V from that of the stack with no layer, for an unknown cause. So the zero of these shifts is unsure by about that much, and those from the blank were mostly more negative than the measured ones.", "threshold_shift_of_all_cells_V": {"mean": -0.465, "standard_error": 0.065, "cells": 127, "mean_from_the_stack_with_no_layer": -0.205}, "r2SCAN": {"vacuum_step_hafnia_less_silica_eV": -1.077, "slab_gap_eV": 4.206, "highest_filled_state_shares": {"O": 0.95, "Si": 0.0, "Hf": 0.04, "Ta": 0.0, "Sr": 0.0}, "lowest_empty_state_shares": {"O": 0.36, "Si": 0.0, "Hf": 0.16, "Ta": 0.47, "Sr": 0.0}, "threshold_shift_V": -0.337, "largest_force_left_eV_per_angstrom": 0.088, "dopants": {"Sr": {"effective_coordination_number": 4.47, "oxygen_bond_angstrom": 2.495, "share_of_its_oxygens_on_Si": 0.1, "share_of_its_oxygens_on_Hf": 0.8}, "Ta": {"effective_coordination_number": 5.05, "oxygen_bond_angstrom": 1.944, "share_of_its_oxygens_on_Si": 0.15, "share_of_its_oxygens_on_Hf": 0.74}}, "Si_O_Si_bridges": 45, "oxygens_on_one_Si": 6, "O_O_bonds": 0}, "structure_from_the_learned_potentials": {"cell_angstrom": [10.5, 10.5, 29.0], "elements": "O O O O O Si Si O Si Si Si O Si Si O O O Si O Si Si O O Si Si Si O O O O O Si O O O O O O O O Si O O O Si O O O O O O O O Si O O O Si Si O Si Si Si O Si O Si O O O O O Hf O O O Hf O Hf O O O O O O O Hf O O O Hf Hf O O O O Hf O O O O O O Hf Hf O Hf O Hf O O Hf O O Hf Hf O O Hf O Hf O Hf O Hf O Hf O O Hf O Hf O O Hf O O O O O O O Hf Hf Ta O O O Ta Ta O O O O O O Ta O O Ta Sr O Ta O O O O O Sr", "tags": "1010110000001111001011010011000100110011101000010101110010110100101101102112222212121122122122212121111111122221112221122112111222121212212112111111111111111111111111111", "positions_angstrom": [[9.568, 7.34, 10.063], [6.463, 9.793, 5.033], [8.264, 6.118, 11.977], [7.145, 3.904, 5.414], [5.842, 5.169, 12.296], [9.433, 0.718, 8.84], [5.062, 9.721, 5.871], [4.737, 3.018, 5.957], [2.286, 0.317, 5.951], [1.471, 7.931, 7.22], [6.609, 5.971, 8.306], [3.157, 4.156, 7.687], [1.734, 6.442, 11.281], [9.472, 5.935, 10.919], [1.254, 8.191, 8.757], [3.745, 3.841, 12.944], [5.326, 6.929, 7.932], [5.747, 4.28, 6.149], [2.798, 6.232, 12.466], [3.699, 2.698, 7.147], [0.246, 8.471, 9.956], [1.707, 4.623, 14.402], [3.79, 0.089, 5.315], [5.214, 3.685, 12.245], [8.681, 3.822, 5.982], [6.807, 9.943, 8.3], [10.085, 9.957, 9.711], [4.353, 9.441, 11.732], [4.597, 8.189, 5.762], [6.177, 4.528, 7.7], [0.676, 4.201, 8.326], [3.998, 2.341, 9.937], [8.748, 3.639, 7.602], [8.982, 10.395, 5.094], [0.364, 5.655, 11.696], [6.762, 5.844, 9.876], [1.889, 9.407, 6.662], [8.011, 6.479, 7.586], [9.844, 2.143, 9.513], [7.802, 0.65, 8.811], [2.156, 4.385, 8.96], [4.516, 2.015, 8.366], [5.113, 3.256, 10.68], [9.978, 0.842, 7.31], [9.97, 1.032, 5.694], [5.452, 10.163, 7.41], [8.366, 7.775, 5.271], [2.566, 3.13, 9.9], [2.732, 6.909, 6.968], [1.286, 8.016, 11.157], [0.962, 0.732, 5.087], [1.907, 10.32, 12.55], [3.67, 1.179, 11.008], [3.062, 5.141, 13.636], [9.45, 2.54, 5.335], [2.49, 1.681, 6.824], [6.105, 7.613, 11.609], [7.912, 9.303, 5.612], [5.886, 9.156, 11.319], [6.289, 9.381, 9.752], [9.066, 6.73, 6.326], [6.728, 6.178, 11.447], [4.341, 6.862, 6.622], [4.889, 5.607, 5.717], [3.482, 0.198, 12.292], [9.337, 5.275, 5.644], [9.745, 3.637, 8.865], [3.91, 0.714, 13.797], [0.046, 7.358, 6.656], [2.258, 5.746, 9.87], [9.197, 4.654, 9.984], [7.828, 9.237, 7.246], [9.611, 9.454, 22.427], [2.439, 7.233, 16.398], [5.477, 6.547, 16.663], [0.224, 0.705, 22.147], [6.943, 7.704, 23.518], [5.791, 2.454, 23.957], [4.352, 2.453, 22.438], [2.983, 9.446, 23.9], [6.387, 4.608, 18.681], [0.539, 5.955, 23.963], [0.27, 5.906, 16.817], [5.792, 5.958, 23.957], [4.51, 2.855, 16.183], [9.586, 2.487, 20.281], [6.944, 4.205, 23.523], [2.982, 5.949, 23.911], [4.188, 9.526, 20.281], [0.225, 4.203, 22.15], [9.609, 2.455, 22.43], [9.294, 0.12, 16.407], [2.946, 0.703, 21.952], [5.472, 4.203, 22.141], [2.983, 2.445, 23.916], [1.865, 10.151, 18.899], [9.61, 5.955, 22.426], [4.204, 2.559, 20.315], [0.54, 2.452, 23.967], [6.3, 0.978, 15.03], [9.894, 1.211, 18.096], [4.08, 5.81, 20.329], [6.94, 4.238, 15.681], [5.771, 9.632, 18.328], [7.874, 3.946, 19.802], [6.755, 9.94, 12.489], [10.374, 6.234, 18.752], [5.473, 7.701, 22.132], [4.354, 5.951, 22.437], [2.949, 7.691, 21.951], [8.23, 2.458, 23.895], [7.884, 7.932, 19.881], [9.35, 9.361, 20.286], [1.886, 2.312, 19.355], [1.692, 7.7, 23.536], [1.69, 4.2, 23.543], [8.199, 4.204, 21.938], [3.435, 4.74, 17.835], [5.422, 4.584, 16.995], [8.199, 0.709, 21.938], [6.94, 0.705, 23.52], [7.121, 2.168, 19.622], [3.27, 0.827, 19.738], [8.231, 9.455, 23.888], [3.03, 4.131, 19.78], [8.778, 7.362, 18.191], [8.399, 0.658, 19.675], [2.947, 4.192, 21.959], [0.541, 9.452, 23.964], [4.356, 9.451, 22.429], [3.265, 8.478, 14.295], [1.692, 0.701, 23.538], [5.334, 9.513, 16.108], [0.227, 7.705, 22.142], [2.041, 5.174, 16.353], [5.792, 9.454, 23.95], [8.231, 5.958, 23.89], [9.065, 6.021, 20.34], [8.202, 7.702, 21.935], [5.888, 7.72, 19.209], [4.474, 0.691, 18.071], [5.47, 0.705, 22.136], [4.348, 0.972, 15.811], [3.748, 7.64, 19.682], [4.306, 7.724, 15.76], [8.711, 1.844, 15.599], [8.247, 9.34, 15.085], [9.306, 4.249, 18.37], [1.583, 9.471, 14.266], [0.23, 2.909, 18.521], [6.122, 2.704, 13.106], [3.84, 5.717, 14.956], [7.674, 10.309, 17.72], [1.698, 7.418, 18.984], [6.876, 9.82, 20.011], [5.862, 7.908, 14.382], [6.571, 9.627, 14.382], [3.925, 8.465, 17.81], [0.416, 8.125, 14.173], [1.806, 8.908, 17.533], [0.283, 2.646, 14.393], [0.325, 0.311, 14.966], [7.406, 2.839, 14.562], [8.746, 3.535, 13.589], [0.046, 9.0, 16.954], [2.541, 10.105, 16.131], [1.02, 3.314, 16.846], [1.103, 4.659, 19.402], [9.116, 7.055, 15.529]]}, "structure_after_r2SCAN": {"cell_angstrom": [10.5, 10.5, 29.0], "elements": "O O O O O Si Si O Si Si Si O Si Si O O O Si O Si Si O O Si Si Si O O O O O Si O O O O O O O O Si O O O Si O O O O O O O O Si O O O Si Si O Si Si Si O Si O Si O O O O O Hf O O O Hf O Hf O O O O O O O Hf O O O Hf Hf O O O O Hf O O O O O O Hf Hf O Hf O Hf O O Hf O O Hf Hf O O Hf O Hf O Hf O Hf O Hf O O Hf O Hf O O Hf O O O O O O O Hf Hf Ta O O O Ta Ta O O O O O O Ta O O Ta Sr O Ta O O O O O Sr", "tags": "1010110000001111001011010011000100110011101000010101110010110100101101102112222212121122122122212121111111122221112221122112111222121212212112111111111111111111111111111", "positions_angstrom": [[9.607, 7.362, 10.026], [6.463, 9.793, 5.033], [8.306, 6.225, 11.956], [7.145, 3.904, 5.414], [6.037, 5.032, 12.312], [9.423, 0.731, 8.841], [5.062, 9.721, 5.871], [4.737, 3.018, 5.957], [2.286, 0.317, 5.951], [1.471, 7.931, 7.22], [6.609, 5.971, 8.306], [3.157, 4.156, 7.687], [1.769, 6.452, 11.211], [9.505, 5.97, 10.891], [1.27, 8.242, 8.744], [3.889, 3.713, 12.766], [5.326, 6.929, 7.932], [5.747, 4.28, 6.149], [2.91, 6.137, 12.291], [3.699, 2.698, 7.147], [0.27, 8.504, 9.948], [1.848, 4.49, 14.173], [3.79, 0.089, 5.315], [5.386, 3.57, 12.139], [8.681, 3.822, 5.982], [6.807, 9.943, 8.3], [10.088, 9.982, 9.715], [4.423, 9.476, 11.553], [4.597, 8.189, 5.762], [6.177, 4.528, 7.7], [0.676, 4.201, 8.326], [4.04, 2.396, 9.91], [8.748, 3.639, 7.602], [8.982, 10.395, 5.094], [0.401, 5.678, 11.657], [6.818, 5.802, 9.863], [1.889, 9.407, 6.662], [8.011, 6.479, 7.586], [9.836, 2.155, 9.516], [7.787, 0.661, 8.813], [2.157, 4.409, 8.942], [4.516, 2.015, 8.366], [5.248, 3.253, 10.556], [9.978, 0.842, 7.31], [9.97, 1.032, 5.694], [5.452, 10.163, 7.41], [8.366, 7.775, 5.271], [2.619, 3.215, 9.934], [2.732, 6.909, 6.968], [1.324, 8.027, 11.131], [0.962, 0.732, 5.087], [2.012, 10.266, 12.409], [3.703, 1.239, 10.957], [3.199, 5.018, 13.424], [9.45, 2.54, 5.335], [2.49, 1.681, 6.824], [5.928, 7.474, 11.529], [7.912, 9.303, 5.612], [5.924, 9.037, 11.226], [6.38, 9.229, 9.682], [9.066, 6.73, 6.326], [6.762, 6.138, 11.433], [4.341, 6.862, 6.622], [4.889, 5.607, 5.717], [3.57, 0.197, 12.174], [9.337, 5.275, 5.644], [9.742, 3.647, 8.867], [3.994, 0.672, 13.676], [0.046, 7.358, 6.656], [2.235, 5.811, 9.763], [9.212, 4.672, 9.987], [7.828, 9.237, 7.246], [9.912, 9.285, 22.137], [2.666, 7.074, 16.176], [5.698, 6.375, 16.409], [0.524, 0.536, 21.857], [7.243, 7.535, 23.228], [6.092, 2.285, 23.667], [4.652, 2.284, 22.147], [3.284, 9.277, 23.609], [6.674, 4.465, 18.437], [0.84, 5.786, 23.673], [0.505, 5.732, 16.543], [6.092, 5.789, 23.667], [4.808, 2.713, 15.949], [9.887, 2.316, 20.0], [7.244, 4.036, 23.233], [3.282, 5.78, 23.621], [4.496, 9.362, 19.996], [0.525, 4.034, 21.86], [9.909, 2.286, 22.14], [9.556, -0.057, 16.163], [3.246, 0.534, 21.662], [5.772, 4.034, 21.851], [3.283, 2.276, 23.626], [2.108, 9.953, 18.72], [9.91, 5.786, 22.136], [4.483, 2.391, 20.03], [0.84, 2.283, 23.677], [6.524, 0.796, 14.821], [10.16, 1.041, 17.815], [4.361, 5.634, 20.05], [7.239, 4.101, 15.446], [6.03, 9.463, 18.108], [8.166, 3.771, 19.522], [6.905, 9.752, 12.329], [10.64, 6.063, 18.468], [5.773, 7.532, 21.842], [4.655, 5.782, 22.146], [3.25, 7.522, 21.661], [8.531, 2.289, 23.605], [8.168, 7.756, 19.595], [9.643, 9.183, 19.987], [2.171, 2.145, 19.065], [1.992, 7.531, 23.246], [1.99, 4.03, 23.253], [8.5, 4.035, 21.648], [3.718, 4.566, 17.572], [5.706, 4.431, 16.76], [8.5, 0.54, 21.648], [7.24, 0.536, 23.23], [7.418, 1.998, 19.318], [3.528, 0.656, 19.48], [8.531, 9.286, 23.598], [3.306, 3.955, 19.502], [9.019, 7.155, 17.898], [8.687, 0.484, 19.396], [3.247, 4.023, 21.669], [0.841, 9.283, 23.674], [4.657, 9.282, 22.139], [3.528, 8.358, 14.062], [1.992, 0.532, 23.248], [5.575, 9.348, 15.888], [0.528, 7.536, 21.852], [2.273, 4.991, 16.119], [6.092, 9.285, 23.66], [8.532, 5.789, 23.6], [9.347, 5.847, 20.055], [8.502, 7.533, 21.645], [6.168, 7.549, 18.928], [4.724, 0.528, 17.819], [5.77, 0.536, 21.845], [4.599, 0.832, 15.63], [4.026, 7.46, 19.427], [4.518, 7.571, 15.559], [8.94, 1.65, 15.311], [8.536, 9.15, 14.844], [9.573, 4.064, 18.075], [1.822, 9.313, 14.096], [0.506, 2.737, 18.236], [6.266, 2.511, 12.926], [4.01, 5.566, 14.728], [7.93, 10.124, 17.468], [1.959, 7.224, 18.742], [7.167, 9.643, 19.764], [6.136, 7.714, 14.212], [6.831, 9.431, 14.225], [4.168, 8.293, 17.568], [0.67, 7.96, 13.997], [2.036, 8.735, 17.33], [0.508, 2.441, 14.023], [0.595, 0.169, 14.795], [7.617, 2.661, 14.336], [8.915, 3.324, 13.287], [0.286, 8.824, 16.744], [2.78, 9.916, 15.944], [1.296, 3.12, 16.558], [1.376, 4.483, 19.088], [9.308, 6.825, 15.261]]}, "run_times": ["melt and quench of 2 cells with the learned potential PET-MAD, 64 runs (169 atoms): 2,132 to 3,980 s each on 4 vCPUs (AMD EPYC, Intel Xeon).", "r²SCAN relaxation, 128 runs (169 atoms): 130 to 752 s each on 16 vCPUs (AMD EPYC, Intel Xeon).", "HSE06 single point, 4 runs (169 atoms): 419 to 652 s each on 16 vCPUs (AMD EPYC)."]}